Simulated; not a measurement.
{"material": "amorphous SiO₂/largely crystalline HfO₂ with an oxide layer of 50% Ac and 50% Ge", "family": "dipole layers between amorphous silica and largely crystalline hafnia", "design": {"dopant": "Ge", "codopant": "Ac", "share": 50}, "added_cations_1e14_per_cm2": {"Ac": 3.63, "Ge": 3.63}, "method": "Learned potentials made this structure. NEP89 quenched the two films, and PET-MAD relaxed them, and then, with every mass set to 25 u, melted the middle of the stack at 5000 K, held it at 3200 K for 4.5 ps, cooled it to 1400 K in 9 ps and then to 100 K, and relaxed it. r²SCAN in our DFT code at 500 eV (PAW, Γ point, dipole correction) then relaxed it for up to 12 steps, towards 0.12 eV/Å. Atoms tagged 0 stayed where the potentials put them, and those tagged 2 moved as one body. The undoped stacks' and crystalline oxides' values were calculated beforehand in our DFT code, with the same PAW files. A threshold shift is the vacuum step of a blank, which is the same stack with a layer of HfO₂, less this stack's.", "check_against_measurements": {"summary": "This method missed its check against measured shifts twice. At first, against the stack with no layer, only three of La, Al, Y, Mg and Sc had the right sign, where four were asked. The blank was brought in after that, and Ti, Ta, Sr and three lanthanides were tried, the last with Y standing in for them in the melt. Differences between layers were then 0.32 V off (root mean square), where 0.25 was allowed and predicting no change gives 0.44. Against the blank, ten of the 11 shifts were too negative, and two of the three measured as positive weren't reproduced. The most negative shift was about twice the largest reported for it, and for the four new elements with negative measured shifts, differences were no better than predicting none. So the check supports a large change's direction, and not its size. Most measured doses are unknown, and two values are inferred from abstracts. The other elements, and the gap, thickness and energy, are unchecked.", "properties": {"threshold shift": {"bar": "missed, with differences between layers 0.32 V off, where 0.25 was allowed and predicting no change gives 0.44, and two of three measured positive shifts not reproduced", "least_change_taken_as_resolved": "0.75 V"}}}, "limits": "There is no silicon channel, gate metal or fixed charge, and the layer was put at the interface by hand. The potentials have no explicit long-range electrostatics. PET-MAD's energies favour large dipoles more than r²SCAN's do, so it probably exaggerates differences between layers. The slab's free faces can set its gap. The melt's height is fixed by an assumed volume for each oxide, which the added thickness mostly repeats.", "zero_of_the_shifts": "The blank only adds HfO₂ to HfO₂, which should shift nothing, yet its vacuum step lies 0.26 ± 0.05 V from that of the stack with no layer, for an unknown cause. So the zero of these shifts is unsure by about that much, and those from the blank were mostly more negative than the measured ones.", "cells": 124, "threshold_shift_V": {"mean": -0.442, "standard_error": 0.082}, "added_thickness_angstrom": {"mean": 3.012, "standard_error": 0.025}, "slab_gap_r2SCAN_plus_HSE06_opening_eV": {"mean": 4.718, "standard_error": 0.06}, "energy_per_cation_from_crystalline_oxide_eV": {"mean": -0.364, "standard_error": 0.032}, "single_cells_shifts_V": [0.04, 0.21, 0.32, -1.76, -0.98, -0.97, 0.17, -2.06, -0.08, 0.26, 0.25, -0.52, -2.73, 0.13, 1.55, 0.78, -1.16, 0.91, -0.4, 1.84, -0.83, 0.07, -1.02, 0.05, -1.23, -0.12, -1.18, 0.19, -0.27, -0.88, -0.23, 0.24, -0.73, 0.09, 1.24, -1.21, 0.21, -0.21, -2.79, -2.9, -0.4, -0.06, -0.03, 0.03, -0.89, -0.05, -0.46, 0.13, -0.72, 0.28, -0.03, -0.05, -0.54, -0.4, -0.82, -0.38, -2.27, 0.0, -0.08, -0.44, -1.03, 0.05, 0.21, -1.19, 0.55, -1.46, -0.97, 0.35, 0.81, -0.07, 0.08, -0.95, 0.11, -1.22, -0.38, -0.65, -1.45, -0.38, -1.11, -0.77, -1.45, 0.29, 0.03, -0.53, -1.09, -1.66, 1.23, -0.67, 0.37, 0.08, 0.18, -0.16, -0.6, 0.89, -0.81, -1.14, -2.33, -0.67, -0.08, -1.89, -0.13, 0.19, -2.45, -0.49, 0.23, -1.44, -1.0, -0.5, -2.39, -2.48, 0.76, -0.13, -0.49, -1.05, 1.42, -0.49, 0.29, -1.27, 0.31, -0.71, -1.37, -0.41, 0.9, 0.22], "report": "Means over 124 cells, each ± its standard error. Learned potentials melted, quenched and relaxed them, and r²SCAN relaxed their middles further.\nLeft out: 4 because the gap was under 0.2 eV.\nThreshold shift from the blank: −0.44 ± 0.08 V. Single cells scatter by 0.91 V, with quartiles of −0.99, −0.38 and +0.14 V.\nThat is a dipole of −0.16 ± 0.03 D for each added cation, counted positive where the hafnia's side is positive.\nFrom the stack with no layer, the shift would be −0.18 ± 0.09 V. The check against measurements didn't settle which zero is better.\nFormal ionic charges on the same atoms, with no electronic screening, would give −0.73 ± 0.29 V from the blank.\nIn 4 of the cells, HSE06 at fixed atoms moves the shift by −0.00 ± 0.01 V. That isn't included.\nNo measured shift was compared for Ac.\nNo measured shift was compared for Ge.\nAc: effective coordination number 5.6, with Ac–O bonds of 2.53 Å. Of its oxygens, 37% also bind Si and 56% Hf. Its depths have a standard deviation of 1.9 Å.\nGe: effective coordination number 4.0, with Ge–O bonds of 1.77 Å. Of its oxygens, 28% also bind Si and 50% Hf. Its depths have a standard deviation of 1.9 Å.\nAgainst the stack with no layer, Si–O–Si bridges change by −1.3 ± 0.2 a cell, and oxygens on just one Si by +2.8 ± 0.4. Against the blank, whose HfO₂ itself opens about two bridges, they change by +0.7 ± 0.2 and −1.3 ± 0.4.\nThickness added to the stack with no layer: +3.01 ± 0.03 Å. The melt was held 2.97 Å taller, by an assumed 41.0 Å³ for each added cation with its oxygen, so this thickness mostly repeats an input.\nGap of the whole slab: 4.72 ± 0.06 eV, against 5.09 in the blank. It is r²SCAN's mean of 3.67 eV, plus the 1.05 eV that HSE06 adds in 4 of the cells.\nIn r²SCAN the highest filled state lies 94% on O, with 26% in the two unmelted outer layers. In r²SCAN the lowest empty state lies 54% on O, 27% on Hf, 12% on Ge, with 35% in the two unmelted outer layers. A state's shares are as our DFT code divides it among the atoms, and another division would give other shares.\nEnergy to take in a cation from Ac₂O₃ (space group 164, relaxed in r²SCAN in VASP) and GeO₂ (space group 136, relaxed in r²SCAN in VASP): −0.36 ± 0.03 eV. It includes what the fast quench leaves in the glass.\nr²SCAN's root mean square force on the melted atoms was 0.35 eV/Å before it relaxed them. The largest force left in a cell has a median of 0.10 eV/Å, and is at most 2.67.", "run_times": ["melt and quench of 2 cells with the learned potential PET-MAD, 64 runs (166 atoms): 2,563 to 6,130 s each on 4 vCPUs (AMD EPYC, Intel Xeon).", "r²SCAN relaxation in our DFT code, 128 runs (166 atoms): 280 to 3,673 s each on 16 vCPUs (AMD EPYC, Intel Xeon).", "HSE06 single point in our DFT code, 4 runs (166 atoms): 729 to 1,142 s each on 16 vCPUs (AMD EPYC)."]}